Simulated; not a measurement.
{"formula": "Sc4RhZn2In", "space_group": "R-3m", "property": "electric field gradients and quadrupole couplings", "method": {"name": "r²SCAN", "program": "dft", "known_error": "In our tests on 74 crystals, 83 quadrupole couplings of various elements lay typically 10% from the measured ones, and within 25% four times in five, though small ones can be far off."}, "notes": ["The gradients are for atoms at rest. Vzz is the tensor's principal value of largest size. A coupling is the size of eQVzz/h, for the isotope's tabulated quadrupole moment Q (Stone, IAEA, INDC(NDS)-0833, 2021). A site's number counts its element's sites in the structure's order.", "Spin–orbit coupling is left out, which can move the gradients at and beside In. In our tests it moved some heavy elements' by next to nothing, and Bi's in Bi₂Se₃ by over half."], "caution": "Some of these results are doubtful; see the notes after them.", "values": {"sites": {"Sc1": {"Vzz_1e21_V_per_m2": -1.13, "asymmetry": 0.0, "isotope": "45Sc", "quadrupole_coupling_size_MHz": 5.99, "highest_NQR_line_MHz": 1.28}, "Sc2": {"Vzz_1e21_V_per_m2": 1.47, "asymmetry": 0.0, "isotope": "45Sc", "quadrupole_coupling_size_MHz": 7.84, "highest_NQR_line_MHz": 1.68}, "Rh": {"Vzz_1e21_V_per_m2": 5.86, "asymmetry": 0.0}, "Zn": {"Vzz_1e21_V_per_m2": 0.72, "asymmetry": 0.0, "isotope": "67Zn", "quadrupole_coupling_size_MHz": 2.13, "highest_NQR_line_MHz": 0.639}, "In": {"Vzz_1e21_V_per_m2": -4.58, "asymmetry": 0.0, "Vzz_axis": "along c (towards a neighbouring Sc)", "isotope": "115In", "quadrupole_coupling_size_MHz": 85.4, "highest_NQR_line_MHz": 14.2}}}, "structure": {"cell": {"a": 4.76, "c": 23.148}, "sites": [["Sc", "6c", 0, 0, 0.1163], ["Sc", "6c", 0, 0, 0.3689], ["Rh", "3a", 0, 0, 0], ["Zn", "6c", 0, 0, 0.2467], ["In", "3b", 0, 0, 0.5]], "relaxed_in": "r²SCAN", "starting_structure": "a calculated one from the Alexandria database"}, "ground_state": {"method": "r²SCAN", "program": "dft", "energy_above_hull_meV_per_atom": 19, "magnetic_order": "none"}, "notes_on_the_results": {"notes": ["By Löwdin's projections, In's p orbital along the axis of Vzz holds 1.08 electrons, and the two across it 1.04 each on average. These counts move charge from anions to cations, so they compare only between sites with like neighbours, and to about 0.03 electron. In our tests an imbalance of under 0.2 electron followed the gradient poorly.", "At Sc1, Sc2, Rh and Zn, a coarser mesh of k-points may change the gradient by up to a quarter, or by 0.04 × 10²¹ V/m² where it is small."]}, "run_times": {"this_property": ["r²SCAN single point with electric field gradients, 2 runs (8 atoms): 8 s (1,323 k-points) and 12 s (2,916 k-points) on 16 vCPUs (AMD EPYC).", "r²SCAN single point (8 atoms, 784 k-points): 17 s on 4 vCPUs (AMD EPYC).", "Together these used 6.5 vCPU-minutes."]}}